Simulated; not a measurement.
{"formula": "V2AlC", "space_group": "P6_3/mmc", "property": "the elastic constants, and the bulk, shear and Young's moduli", "method": {"name": "small strains, starting from the crystal as relaxed in AM05", "program": "VASP 6.6.1", "run_in": "AM05", "as_run": ["VASP strained the relaxed crystal, in AM05."], "in_general": "The cell is strained slightly along each independent direction, its atoms are relaxed, and the elastic constants are read from the stresses, in the ground state's own method and magnetic order. The moduli are Hill's means for a dense polycrystal at 0 K. They say how a perfect crystal gives at first, and nothing of when it yields or breaks. Our DFT code, VASP or ABINIT gives the forces and stresses, and our own scripts fit the constants to them. Outside our DFT code they also relax the atoms, and they correct VASP's stress for its cutoff."}, "notes": ["VASP strained the relaxed crystal, in AM05."], "values": {"bulk_modulus_in_GPa": 185, "shear_modulus_in_GPa": 143, "Young's_modulus_in_GPa": 341}, "structure": {"cell": {"a": 2.875, "c": 13.04}, "sites": [["V", "4f", "1/3", "2/3", 0.5849], ["Al", "2c", "1/3", "2/3", 0.25], ["C", "2a", 0, 0, 0]], "relaxed_in": "AM05", "starting_structure": "a calculated one from the Materials Project"}, "notes_on_the_results": {"notes": ["Elastic constants in GPa (atoms relaxed under strains of about 2%, x along a and y in the plane of a and b): C₁₁ = 364, C₁₂ = 78.9, C₁₃ = 108, C₃₃ = 343, C₄₄ = 160.", "A polycrystal, by Hill's mean: bulk modulus 185 GPa, shear modulus 143 GPa, Young's modulus 341 GPa, Poisson's ratio 0.19."]}, "run_times": {"this_calculation": ["The learned potential PET-OMat, finite-difference Hessian to precondition DFT's relaxation, 4 runs (8 atoms): 9 to 10 s each on 4 vCPUs (AMD EPYC), summing to 39 s.", "VASP, AM05 relaxation in a fixed cell for the elastic constants, 4 runs (8 atoms, 3,174 k-points, 3 steps): 5.0 to 31 min each on 16 vCPUs, summing to 59 min.", "Together these used 16 vCPU-hours."]}}